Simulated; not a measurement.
{"fragment": "C6H6", "formula": "C6H6", "abbreviations": {"C6H6": "benzene, C6H6"}, "face": "tetragonal MoSi₂(110)", "about": "Part of a network of reactions for the thermal atomic layer deposition of MoSi2 on itself. The slab was cut from the crystal at rev-vdW-DF2's lattice (a = 3.215, c = 7.867 Å), and is 6.8 Å thick, with its lowest 50% of atoms held and Mo and Si outermost. In rev-vdW-DF2 its surface energy is 8% above that of the lowest face that was tried, (112), at chemical potentials midway between those of the film's equilibria with its two neighbouring solids. In rev-vdW-DF2's tests of this slab with Cl, CO and an adatom, a finer k-mesh than the energies' moved an energy of adsorption by up to 0.005 eV (0.2%), a wider cell (where the site was the same) by 0.007 eV (0.3%), and more held layers by 0.04 eV (2.1%), where the percentages are of those energies' mean size. The film is taken to be this form of the crystal, though it may grow in another, or be amorphous.", "method": "Plane-wave PAW DFT. rev-vdW-DF2 made the structures and vibrations, from starts that learned potentials proposed, and r²SCAN+rVV10, optB88-vdW and RPBE are single points on those structures. optB88-vdW is close kin to rev-vdW-DF2, so their agreement shows little, and RPBE has no dispersion, so it binds large fragments too weakly. A star marks what is adsorbed. Each fragment is alone in its cell on a clean face, where a film that grows is crowded and rough. Energies are electronic, with no zero-point energy unless they say so. The slab is Mo28Si56, with its lowest 42 atoms held, in a cell of 1.25 nm² by 25 Å, with a dipole correction. Its k-mesh is 2×2 shifted for structures and 3×3 for energies, which are extrapolated from a Gaussian smearing of 0.2 eV. Each energy had a search for lower electronic states. rev-vdW-DF2's also tested for a magnet, and the other methods have spin only where it found one. Free molecules and solids were relaxed in rev-vdW-DF2 too, in cells and meshes of their own, and each method has one cutoff for them and the slab. Atoms count as bonded within 1.22 times the sum of their covalent radii plus 0.1 Å, and hollows of different stacking aren't told apart. Wavenumbers are with the slab held still, so by the reduced mass the stretch of a bond to one of its atoms is too low, by up to about half where that atom is much the lighter.", "search": "The learned potential PET-MAD relaxed 112 starts, which were made by docking it at random sites. It then tried 96 changes to the lowest. Another learned potential relaxed 144 more starts. DFT relaxed 5 of the proposed structures.", "known_errors": ["Against 9 binding energies of H, O and small molecules on Ru, Rh and Ir, derived from measurements, the mean absolute error was 0.33 eV (29% of the mean size) in rev-vdW-DF2, 0.49 (43%) in r²SCAN+rVV10, 0.33 (29%) in optB88-vdW and 0.29 (25%) in RPBE. In rev-vdW-DF2, all of them were too strong. RPBE's error is mostly that of NH₃ and two alkanes, which it binds too weakly or not at all. In rev-vdW-DF2, 7 differences between them of over 0.2 eV (0.61 on average) were 25% off, and 100% had the right sign. So rev-vdW-DF2 missed our pass mark (0.2 eV and 25%, with differences under 50% off and 85% right in sign). Trends between faces are barely tested. No measured case had a halogen, a precursor or a large ligand, or was on Mo or a compound.", "A random 75 early fragments were searched again, about three times as hard and from another seed. In rev-vdW-DF2 that found a state over 0.1 eV lower (3% of a mean formation energy) in 6 of them, by at most 0.8 eV. The larger ones among them had had about 50 to 65 starts on PET-MAD, where later ones have 112."], "first_starts_that_became_something_else_on_PET-MAD": {"cyclo[CCHCHCHCHCH]* + H*": 2}, "adsorption_energy_eV": {"reaction": "C6H6(g) → C6H6*", "rev-vdW-DF2": -0.77, "r²SCAN+rVV10": -0.81, "optB88-vdW": -0.82, "RPBE": 0.3, "range": "1.12 eV, 166% of their mean size (0.05 eV without RPBE)", "signs": "differ, but only by RPBE's"}, "formation_energy_eV": {"reaction": "6 CH4(g) → C6H6* + 9 H2(g)", "rev-vdW-DF2": 5.59, "r²SCAN+rVV10": 6.45, "optB88-vdW": 5.46, "RPBE": 7.3, "range": "1.84 eV, 30% of their mean size (0.99 eV without RPBE)", "signs": "agree"}, "desorption": {"about": "Whole, by detailed balance with an ideal gas, assuming that every collision sticks with no barrier, on 15 sites a nm². It may react sooner. The adsorbate's atoms vibrate harmonically on a rigid slab, with imaginary modes and those under 50 cm⁻¹ raised to that, which understates the entropy of what is loosely bound.", "°C": [200, 300, 400], "rev-vdW-DF2_zero_point_change_on_adsorbing_eV": 0.01, "free_energy_of_adsorption_at_10_Pa_eV": {"rev-vdW-DF2": [0.36, 0.59, 0.81], "r²SCAN+rVV10": [0.32, 0.54, 0.76], "optB88-vdW": [0.31, 0.54, 0.76]}, "log10_rate_constant_per_s": {"rev-vdW-DF2": [7.8, 9.1, 9.9], "r²SCAN+rVV10": [7.4, 8.7, 9.6], "optB88-vdW": [7.3, 8.6, 9.6], "range": [0.5, 0.5, 0.3]}, "unbound_at_this_structure_or_too_weakly_bound_for_a_rate_in": ["RPBE"]}, "in_rev-vdW-DF2": {"bonded": "no bond to the slab", "bonds_to_the_slab_Å": "none, and the nearest contact is 2.85 Å", "own_bonds_Å": {"C1–C3": 1.41, "C3–C5": 1.39, "C5–C7": 1.41, "C7–C9": 1.39, "C1–C11": 1.41, "C9–C11": 1.41}, "bader_charge_e": -0.05, "bader_charges_e": {"C1": -0.09, "C3": -0.03, "C5": -0.02, "C7": -0.02, "C9": -0.03, "C11": -0.08}, "work_function_eV": {"clean": 4.45, "with_it": 4.06}, "largest_move_of_a_slab_atom_Å": 0.07, "wavenumbers_cm-1": "42 50 52 80 127 147 393 395 592 593 678 680 820 827 918 941 967 971 996 1021 1023 1136 1156 1160 1333 1348 1449 1454 1550 1570 3068 3074 3081 3086 3092 3096", "structure_Å": "C1 0.00 0.00 2.72; H2 -0.34 1.03 2.61; C3 -0.92 -1.01 3.07; H4 -1.99 -0.79 3.09; C5 -0.47 -2.28 3.40; H6 -1.19 -3.06 3.67; C7 0.91 -2.57 3.41; H8 1.26 -3.56 3.68; C9 1.82 -1.58 3.08; H10 2.89 -1.79 3.10; C11 1.38 -0.28 2.73; H12 2.10 0.53 2.61"}, "run_times": ["a search for a fragment's poses with the learned potential PET-MAD (96 atoms): 827 s on 16 vCPUs (Intel Xeon).", "relaxations with a learned potential, and not DFT (96 atoms): 20 s on one shared H100.", "rev-vdW-DF2 relaxation of a slab, 6 runs (84 to 96 atoms): 23 to 1,345 s each on 16 vCPUs (AMD EPYC, Intel Xeon).", "rev-vdW-DF2 single point on a slab, with a search for lower electronic states, 3 runs (84 to 96 atoms): 23 to 515 s each on 16 vCPUs (AMD EPYC, Intel Xeon).", "r²SCAN+rVV10 single point on a slab, with a search for lower electronic states, 2 runs (84 to 96 atoms): 89 to 116 s each on 16 vCPUs (AMD EPYC).", "optB88-vdW single point on a slab, with a search for lower electronic states, 2 runs (84 to 96 atoms): 34 to 52 s each on 16 vCPUs (AMD EPYC).", "RPBE single point on a slab, with a search for lower electronic states, 2 runs (84 to 96 atoms): 37 to 86 s each on 16 vCPUs (AMD EPYC, Intel Xeon).", "rev-vdW-DF2 force constants of an adsorbate by finite differences in the DFT code, 2 runs (96 atoms): 645 to 1,314 s each on 16 vCPUs (AMD EPYC, Intel Xeon)."]}